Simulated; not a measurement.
{"formula": "CoS2", "space_group": "Pa-3", "property": "the elastic constants, and the bulk, shear and Young's moduli, in a hybrid", "method": {"name": "small strains in a hybrid, starting from the crystal as relaxed in r²SCANh", "program": "dft", "run_in": "r²SCANh", "in_general": "The crystal is strained slightly along each independent direction, in the hybrid that relaxed it and its own magnetic order. Each cell's atoms are relaxed on a coarse k-mesh, and r²SCAN's change of stress on a fine one corrects for that, except in a magnetic or correlated insulator, or where a strain nearly closes r²SCAN's gap. The moduli are Hill's means at 0 K. The DFT code relaxes the crystal and each strained cell's atoms, and gives the stresses. Our own scripts combine them and fit the constants.", "caveats": ["Those differ slightly, which adds to the error of any difference between the runs, and can by itself fail a check."]}, "caution": "Some of these results are doubtful; see the notes after them.", "values": {"bulk_modulus_in_GPa": null, "shear_modulus_in_GPa": null, "Young's_modulus_in_GPa": null}, "structure": {"cell": {"a": 5.553}, "sites": [["Co", "4a", 0, 0, 0], ["S", "8c", 0.3924, 0.3924, 0.3924]], "relaxed_in": "r²SCANh", "starting_structure": "a measured one from the Crystallography Open Database"}, "notes_on_the_results": {"notes": ["There are no reliable elastic constants in r²SCANh. A strained cell lies 0.9 meV per atom lower than it would if its stress were linear in the strain, so the stresses give no reliable elastic constants. That can happen where a strain lets an open shell's orbitals or spins settle into another state, or where the crystal is near an instability.", "A linear fit to the stresses all the same gives, in GPa, C₁₁ = 55.7, C₁₂ = 133, C₄₄ = 72.5 (atoms relaxed under strains of about 2%). By those the crystal would be mechanically unstable. These numbers may be far off, and don't count as results."]}, "run_times": {"this_calculation": ["r²SCAN relaxation in a fixed cell for the elastic constants, 3 runs (12 atoms, 11×11×11 k-mesh, spin-polarised): from 56 s to 6.8 min (both of those: 4 steps) on 16 vCPUs, summing to 14 min.", "r²SCANh relaxation in a fixed cell for the elastic constants, 3 runs (12 atoms, 54 k-points, spin-polarised): from 1.9 min (3 steps) to 7.0 min (5 steps) on 16 vCPUs (Intel Xeon), summing to 14 min.", "r²SCAN single point for the elastic constants, 5 runs (12 atoms, spin-polarised): from 5 s (54 k-points) to 13 s (5×5×5 k-mesh) on 4 vCPUs (AMD EPYC), summing to 46 s.", "r²SCAN single point for the elastic constants, 3 runs (12 atoms, 11×11×11 k-mesh, spin-polarised): 13 to 69 s each on 16 vCPUs (AMD EPYC), summing to 2.5 min.", "r²SCANh single point for the elastic constants, 2 runs (12 atoms, 5×5×5 k-mesh, spin-polarised): 3.2 to 3.4 min each on 16 vCPUs (AMD EPYC).", "Together these used 10 vCPU-hours."]}}